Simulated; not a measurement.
{"formula": "K2NaBiBr6", "space_group": "P2_1/c", "property": "spin–orbit splittings at the band edges", "method": {"name": "r²SCAN with spin–orbit coupling", "program": "dft", "known_error": "In our tests on 11 semiconductors with no atom heavier than tellurium, r²SCAN's split-off energies were typically 5% under the measured ones (in Carrier and Wei, arXiv:cond-mat/0403409), while its gaps are usually too narrow, and its spin splittings have had only one test against measurement (Sakano et al., arXiv:1205.3005)."}, "notes": ["The bands, and so the gap, were made self-consistent with spin–orbit coupling, with no atom moved.", "The crystal has an inversion, which with time reversal keeps every level twofold, so no band's spins are split.", "Coordinates of k are in the reciprocal axes of the conventional cell.", "The remaining notes are on the crystal's structure and ground state.", "Without spin–orbit coupling, the gap in r²SCAN+rVV10 of a compound of Pb, Bi or Po can be far wider than the real one, as it is in PbTe and Bi₂Te₃.", "With spin–orbit coupling a gap in r²SCAN+rVV10 is usually too narrow, so it needn't be nearer the real one than the gap without."], "structure": {"cell": {"a": 7.415, "b": 8.083, "c": 13.059, "beta": 123.66}, "sites": [["K", "4e", 0.2111, 0.094, 0.7483], ["Na", "2a", 0, 0, 0], ["Bi", "2d", 0.5, 0, 0.5], ["Br", "4e", 0.1252, 0.185, 0.4431], ["Br", "4e", 0.267, 0.6943, 0.4428], ["Br", "4e", 0.3714, 0.0309, 0.2504]], "relaxed_in": "r²SCAN+rVV10", "starting_structure": "a calculated one from the Alexandria database"}, "values": {"r²SCAN_gap_without_the_coupling_eV": 3.79, "r²SCAN_gap_with_the_coupling_eV": 2.85, "valence_top_at": "zone-boundary point k = (0, 0.5, 0.5)", "conduction_bottom_at": "zone-boundary point k = (0.5, 0, 0)", "valence_spin_splitting_meV": 0, "valence_spin_splitting_coefficient_α_eV_Å": 0, "conduction_spin_splitting_meV": 0, "conduction_spin_splitting_coefficient_α_eV_Å": 0}, "ground_state": {"method": "r²SCAN+rVV10", "program": "dft", "energy_above_hull_meV_per_atom": 12, "magnetic_order": "none"}, "notes_on_the_results": {"notes": ["Without the coupling, neither edge is a threefold level that lies clear of the other bands, so no split-off energy is given.", "The remaining notes are on the crystal's structure and ground state.", "An estimate puts this formula's other structure higher. It rests on a stored DFT result in the DFT code's r²SCAN, shifted by a fit to the scale of the DFT code's r²SCAN+rVV10. Only the shift depends on a structure that a learned potential relaxed."]}, "run_times": {"this_property": ["r²SCAN single point (20 atoms, 18 k-points): 20 s on 4 vCPUs (Intel Xeon).", "r²SCAN single point (20 atoms, 75 k-points): 12 s on 16 vCPUs (Intel Xeon).", "r²SCAN single point with band energies, 3 runs (20 atoms, 18 k-points): from 8 s (bands at 15 k-points) to 36 s (bands at 70 k-points) on 16 vCPUs (Intel Xeon), summing to 73 s.", "r²SCAN single point with band energies, 2 runs (20 atoms, 18 k-points, bands at 8 k-points): 25 to 27 s each on 4 vCPUs (Intel Xeon).", "r²SCAN+SOC single point with band energies (20 atoms, 18 k-points, with a search for the band edges over many further k-points): 14 s on 16 vCPUs (AMD EPYC).", "Together these used 31 vCPU-minutes."]}}